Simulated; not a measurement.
{"formula": "In4As3P", "space_group": "P-43m", "property": "lattice thermal conductivity", "of": {"temperature_K": 600}, "method": {"name": "the phonons' Boltzmann equation with three-phonon, four-phonon and isotope scattering, and wave-like tunnelling between branches, on forces from r²SCAN+rVV10", "program": "The DFT code, phono3py 4.13 and FourPhonon 1.3, with our own scripts for the force constants", "known_error": "In our test of r²SCAN near 300 K on 44 crystals that are bonded in three dimensions, it lay typically 13% above single crystals' measured values and 50% above polycrystals', and one in ten was off by a factor of 2."}, "notes": ["The conductivity is the ordered model's. Scattering by disorder is left out, so the disordered alloy's may be several times lower, above all where it mixes unlike masses.", "The conductivity is a mean over directions, for the perfect lattice as it is at 0 K, whether or not that survives to this temperature.", "The force constants were fitted to the forces in 78 randomly displaced supercells, with Born charges found by perturbation theory with r²SCAN.", "The strongest bonds set the cubic forces' share, which says little of a loosely held atom.", "The carriers' medians are weighted by the heat that each mode carries, and that of the free path needn't be the product of the other two. These medians follow whichever modes still carry the heat, so more scattering can raise them.", "Branches are counted from the lowest at each wavevector.", "The phonons' mesh has 1,331 wavevectors, and a listed mode's share of the heat is that of all its equivalent wavevectors together. The modes nearest Γ also stand for the longer waves that the mesh misses, so their shares, and those of the lowest frequencies, depend on the mesh. The four-phonon rates are sampled at random, so the lifetime and share of a mode that is scattered mostly that way can be far off.", "Tunnelling between branches is in the conductivity, and is left out of the shares of the heat and of the medians. Tunnelling isn't calculated again for any figure in grains, with one isotope or without four-phonon scattering.", "The grains' walls are taken to scatter every phonon.", "Wavevectors q are in the reciprocal axes of the conventional cell."], "caution": "Some of these results are doubtful; see the notes after them.", "values": {"conductivity_W_per_m_K": 11, "isotopically_pure_conductivity_W_per_m_K": 11, "conductivity_in_100_nm_grains_W_per_m_K": 4.2, "lattice_thermal_diffusivity_mm2_per_s": 7.2, "isochoric_heat_capacity_MJ_per_m3_K": 1.49, "heat_carriers": {"median_free_path_nm": 250, "median_speed_km_per_s": 2.2, "median_lifetime_ps": 120, "percent_of_heat_capacity_that_carries_half_the_heat": 0.78}, "frequency_below_which_heat_is_carried_cm-1": {"50%": 33, "90%": 69}, "percent_of_heat_by_frequency_cm-1": {"0 to 20": 15, "20 to 40": 49, "40 to 60": 23, "60 to 80": 5, "80 to 100": 3, "100 to 120": 3, "over 120": 3}, "percent_of_heat_by_branch": {"1": 29, "2": 33, "3": 21, "4": 2, "5": 2, "6": 2, "7 to 24": 12}, "modes_that_carry_the_most_heat": [{"branch": 3, "at": "q = (1/11, 1/11, 0)", "equivalent_wavevectors": 12, "frequency_cm-1": 31, "speed_km_per_s": 4.3, "lifetime_ps": 180, "percent_of_heat": 8.2}, {"branch": 3, "at": "q = (1/11, 0, 0)", "equivalent_wavevectors": 6, "frequency_cm-1": 20, "speed_km_per_s": 4.0, "lifetime_ps": 290, "percent_of_heat": 6.9}, {"branch": 2, "at": "q = (2/11, 1/11, 0)", "equivalent_wavevectors": 24, "frequency_cm-1": 29, "speed_km_per_s": 2.3, "lifetime_ps": 240, "percent_of_heat": 5.3}, {"branch": 2, "at": "q = (1/11, 0, 0)", "equivalent_wavevectors": 6, "frequency_cm-1": 13, "speed_km_per_s": 2.5, "lifetime_ps": 450, "percent_of_heat": 4.3}, {"branch": 1, "at": "q = (1/11, 0, 0)", "equivalent_wavevectors": 6, "frequency_cm-1": 13, "speed_km_per_s": 2.5, "lifetime_ps": 450, "percent_of_heat": 4.3}, {"branch": 1, "at": "q = (2/11, 1/11, 0)", "equivalent_wavevectors": 24, "frequency_cm-1": 23, "speed_km_per_s": 2.3, "lifetime_ps": 140, "percent_of_heat": 2.9}, {"branch": 2, "at": "q = (2/11, 2/11, 1/11)", "equivalent_wavevectors": 24, "frequency_cm-1": 33, "speed_km_per_s": 2.3, "lifetime_ps": 130, "percent_of_heat": 2.6}, {"branch": 2, "at": "q = (2/11, 1/11, 1/11)", "equivalent_wavevectors": 24, "frequency_cm-1": 27, "speed_km_per_s": 1.9, "lifetime_ps": 180, "percent_of_heat": 2.5}], "heat_capacity_weighted_anharmonic_linewidth_percent_of_frequency": 2.2, "cubic_forces_at_classical_thermal_displacements_percent_of_harmonic": 25, "four_phonon_percent_of_heat_carrying_phonons_scattering": 43, "tunnelling_percent_of_conductivity": 2}, "structure": {"cell": {"a": 6.032}, "sites": [["In", "4e", 0.246, 0.246, 0.246], ["As", "3c", 0, 0.5, 0.5], ["P", "1a", 0, 0, 0]], "relaxed_in": "r²SCAN+rVV10", "starting_structure": "an ordered model of a disordered alloy, made by putting other elements into a structure from the Materials Project or the Crystallography Open Database and relaxing it with the learned potential PET-OMat"}, "ground_state": {"method": "r²SCAN+rVV10", "program": "dft", "energy_above_hull_meV_per_atom": 3, "magnetic_order": "none"}, "notes_on_the_results": {"notes": ["The conductivity would be 127% higher without four-phonon scattering, and unchanged in the relaxation-time approximation. The rise without four-phonon scattering is more than those collisions' share suggests, partly since it rests on modes with little other scattering, which are sampled coarsely.", "Our own correction for the longest sound waves, which phono3py's mesh samples poorly, gives 12% of the conductivity.", "A separate calculation of its harmonic spectrum, by frozen waves, found no imaginary mode at its own wavevectors.", "The remaining notes are on the crystal's structure and ground state.", "In r²SCAN+rVV10, a gap as narrow as this crystal's is often half the real one, or less."]}, "run_times": {"this_property": ["Drawing of randomly displaced supercells: 1 s on 4 vCPUs (AMD EPYC).", "r²SCAN+rVV10 single point, 82 runs: from 9 s (24 atoms, 3×3×3 k-mesh) to 56 s (40 atoms, 48 k-points) on 16 vCPUs (AMD EPYC), summing to 30 min.", "r²SCAN DFPT permittivity and Born charges with their ground state (8 atoms, 256 k-points, 256-point k-mesh for the density and further k-points of its own for the field's response): 25 s on 16 vCPUs (AMD EPYC).", "phono3py and FourPhonon, phonon Boltzmann transport with three-phonon scattering and randomly sampled four-phonon processes, after a fit of force constants to given forces (8 atoms, 1,331 three-phonon q-points): 61 s on 16 vCPUs (AMD EPYC).", "Together these used 8.5 vCPU-hours."]}}